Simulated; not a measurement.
{"formula": "Cs2Ca3(SO4)4", "space_group": "P2_1/c", "property": "electric field gradients and quadrupole couplings", "method": {"name": "r²SCAN", "program": "dft", "known_error": "In our tests on 74 crystals, 83 quadrupole couplings of various elements lay typically 10% from the measured ones, and within 25% four times in five, though small ones can be far off."}, "notes": ["The gradients are for atoms at rest. Vzz is the tensor's principal value of largest size. A coupling is the size of eQVzz/h, for the isotope's tabulated quadrupole moment Q (Stone, IAEA, INDC(NDS)-0833, 2021). A site's number counts its element's sites in the structure's order.", "The remaining notes are on the crystal's structure and ground state.", "The gap in r²SCAN is typically 20 to 30% too narrow, by our tests."], "caution": "Some of these results are doubtful; see the notes after them.", "structure": {"cell": {"a": 9.939, "b": 9.372, "c": 9.903, "beta": 118.91}, "sites": [["Cs", "4e", 0.3377, 0.1671, 0.4394], ["Ca", "2a", 0, 0, 0], ["Ca", "4e", 0.2444, 0.6283, 0.2422], ["S", "4e", 0.0253, 0.6633, 0.8295], ["S", "4e", 0.393, 0.5603, 0.6467], ["O", "4e", 0.0086, 0.683, 0.3533], ["O", "4e", 0.0771, 0.6574, 0.7108], ["O", "4e", 0.124, 0.0906, 0.7301], ["O", "4e", 0.1408, 0.5968, 0.9736], ["O", "4e", 0.2661, 0.0447, 0.1006], ["O", "4e", 0.3783, 0.6725, 0.7436], ["O", "4e", 0.3867, 0.6253, 0.5079], ["O", "4e", 0.4579, 0.5116, 0.2592]], "relaxed_in": "r²SCAN", "starting_structure": "a measured one from the Crystallography Open Database"}, "values": {"sites": {"Cs": {"Vzz_1e21_V_per_m2": 7.63, "asymmetry": 0.81, "isotope": "133Cs", "quadrupole_coupling_size_MHz": 0.633, "highest_NQR_line_MHz": 0.126}, "Ca1": {"Vzz_1e21_V_per_m2": 1.4, "asymmetry": 0.57, "isotope": "43Ca", "quadrupole_coupling_size_MHz": 1.39, "highest_NQR_line_MHz": 0.287}, "Ca2": {"Vzz_1e21_V_per_m2": 2.1, "asymmetry": 0.4, "isotope": "43Ca", "quadrupole_coupling_size_MHz": 2.07, "highest_NQR_line_MHz": 0.437}, "S1": {"Vzz_1e21_V_per_m2": 0.99, "asymmetry": 0.89, "isotope": "33S", "quadrupole_coupling_size_MHz": 1.67, "highest_NQR_line_MHz": 0.938}, "S2": {"Vzz_1e21_V_per_m2": 0.26, "asymmetry": 0.52, "isotope": "33S", "quadrupole_coupling_size_MHz": 0.436, "highest_NQR_line_MHz": 0.228}, "O1": {"Vzz_1e21_V_per_m2": 13.4, "asymmetry": 0.04, "Vzz_axis": "towards a neighbouring S", "isotope": "17O", "quadrupole_coupling_size_MHz": 8.29, "highest_NQR_line_MHz": 2.49}, "O2": {"Vzz_1e21_V_per_m2": 13.5, "asymmetry": 0.12, "Vzz_axis": "towards a neighbouring S", "isotope": "17O", "quadrupole_coupling_size_MHz": 8.37, "highest_NQR_line_MHz": 2.5}, "O3": {"Vzz_1e21_V_per_m2": 13.5, "asymmetry": 0.08, "Vzz_axis": "towards a neighbouring S", "isotope": "17O", "quadrupole_coupling_size_MHz": 8.33, "highest_NQR_line_MHz": 2.5}, "O4": {"Vzz_1e21_V_per_m2": 13.4, "asymmetry": 0.12, "Vzz_axis": "towards a neighbouring S", "isotope": "17O", "quadrupole_coupling_size_MHz": 8.27, "highest_NQR_line_MHz": 2.47}, "O5": {"Vzz_1e21_V_per_m2": 13.6, "asymmetry": 0.07, "Vzz_axis": "towards a neighbouring S", "isotope": "17O", "quadrupole_coupling_size_MHz": 8.43, "highest_NQR_line_MHz": 2.53}, "O6": {"Vzz_1e21_V_per_m2": 13.4, "asymmetry": 0.07, "Vzz_axis": "towards a neighbouring S", "isotope": "17O", "quadrupole_coupling_size_MHz": 8.32, "highest_NQR_line_MHz": 2.49}, "O7": {"Vzz_1e21_V_per_m2": 13.5, "asymmetry": 0.04, "Vzz_axis": "towards a neighbouring S", "isotope": "17O", "quadrupole_coupling_size_MHz": 8.38, "highest_NQR_line_MHz": 2.51}, "O8": {"Vzz_1e21_V_per_m2": 13.6, "asymmetry": 0.04, "Vzz_axis": "towards a neighbouring S", "isotope": "17O", "quadrupole_coupling_size_MHz": 8.42, "highest_NQR_line_MHz": 2.52}}}, "ground_state": {"method": "r²SCAN", "program": "dft", "energy_above_hull_meV_per_atom": 12, "magnetic_order": "none"}, "notes_on_the_results": {"notes": ["By Löwdin's projections, O5's p orbital along the axis of Vzz holds 1.44 electrons, and the two across it 1.78 each on average; O7's p orbital along the axis of Vzz holds 1.45 electrons, and the two across it 1.78 each on average; O8's p orbital along the axis of Vzz holds 1.45 electrons, and the two across it 1.78 each on average. These counts move charge from anions to cations, so they compare only between sites with like neighbours, and to about 0.03 electron. In our tests such counts followed large changes of a gradient, but not always those of about 10%.", "Where the asymmetry is near 1, Vzz's sign and axis say little."]}, "run_times": {"this_property": ["r²SCAN single point with electric field gradients (50 atoms, 60 k-points): 19 s on 16 vCPUs (AMD EPYC).", "r²SCAN single point (50 atoms, 60 k-points): 43 s on 16 vCPUs (AMD EPYC).", "Together these used 17 vCPU-minutes."]}}